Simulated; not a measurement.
{"fragment": "Al(iPr-amd)(C2H5)2", "formula": "AlC12H27N2", "abbreviations": {"iPr-amd": "N,N'-diisopropylacetamidinate, C8H17N2"}, "face": "NiAl(110)", "about": "Part of a network of reactions for the thermal atomic layer deposition of NiAl on itself. The slab was cut from the crystal at rev-vdW-DF2's lattice (a = 2.881 Å), and is 6.2 Å thick, with its lowest 50% of atoms held and Al and Ni outermost. In rev-vdW-DF2 it had the lowest surface energy of 8 endings of 5 low-index faces that aren't polar, each in its smallest cell, at chemical potentials midway between those of the film's equilibria with its two neighbouring solids. In rev-vdW-DF2's tests of this slab with Cl, CO and an adatom, a finer k-mesh than the energies' moved an energy of adsorption by up to 0.02 eV (1.2%), a wider cell (where the site was the same) by 0.01 eV (1.1%), and more held layers by 0.04 eV (2.9%), where the percentages are of those energies' mean size.", "method": "Plane-wave PAW DFT. rev-vdW-DF2 made the structures and vibrations, from starts that learned potentials proposed, and r²SCAN+rVV10, optB88-vdW and RPBE are single points on those structures. optB88-vdW is close kin to rev-vdW-DF2, so their agreement shows little, and RPBE has no dispersion, so it binds large fragments too weakly. A star marks what is adsorbed. Each fragment is alone in its cell on a clean face, where a film that grows is crowded and rough. Energies are electronic, with no zero-point energy unless they say so. The slab is Al56Ni56, with its lowest 56 atoms held, in a cell of 1.64 nm² by 27.5 Å, with a dipole correction. Its k-mesh is 2×2 shifted for structures and 3×3 for energies, which are extrapolated from a Gaussian smearing of 0.2 eV. Each energy had a search for lower electronic states. rev-vdW-DF2's also tested for a magnet, and the other methods have spin only where it found one. Free molecules and solids were relaxed in rev-vdW-DF2 too, in cells and meshes of their own, and each method has one cutoff for them and the slab. Atoms count as bonded within 1.22 times the sum of their covalent radii plus 0.1 Å, and hollows of different stacking aren't told apart. Wavenumbers are with the slab held still, so by the reduced mass the stretch of a bond to one of its atoms is too low, by up to about half where that atom is much the lighter.", "search": "The learned potential PET-MAD relaxed 112 starts, which were made by docking it at random sites. It then tried 96 changes to the lowest. Another learned potential relaxed 144 more starts. DFT relaxed 4 of the proposed structures.", "known_errors": ["Against 9 binding energies of H, O and small molecules on Ru, Rh and Ir, derived from measurements, the mean absolute error was 0.33 eV (29% of the mean size) in rev-vdW-DF2, 0.49 (43%) in r²SCAN+rVV10, 0.33 (29%) in optB88-vdW and 0.29 (25%) in RPBE. In rev-vdW-DF2, all of them were too strong. RPBE's error is mostly that of NH₃ and two alkanes, which it binds too weakly or not at all. In rev-vdW-DF2, 7 differences between them of over 0.2 eV (0.61 on average) were 25% off, and 100% had the right sign. So rev-vdW-DF2 missed our pass mark (0.2 eV and 25%, with differences under 50% off and 85% right in sign). Trends between faces are barely tested. No measured case had a halogen, a precursor or a large ligand, or was on Mo or a compound.", "In all 26 whole reactions that were checked against tabulated enthalpies (of metal halides, carbonyls and RuO₄), all four methods put the way from the gaseous precursor to the film too far uphill, by a mean 1.6 to 1.9 eV a molecule (47% to 57% of the mean size). Their spread doesn't show this error, and how it's shared among the steps is unknown.", "A random 75 early fragments were searched again, about three times as hard and from another seed. In rev-vdW-DF2 that found a state over 0.1 eV lower (3% of a mean formation energy) in 6 of them, by at most 0.8 eV. The larger ones among them had had about 50 to 65 starts on PET-MAD, where later ones have 112."], "first_starts_that_became_something_else_on_PET-MAD": {"Al(iPr-amd)(C2H5)* + C2H5*": 14}, "adsorption_energy_eV": {"reaction": "Al(iPr-amd)(C2H5)2(g) → Al(iPr-amd)(C2H5)2*", "rev-vdW-DF2": -0.94, "r²SCAN+rVV10": -0.99, "optB88-vdW": -1.15, "RPBE": 0.42, "range": "1.57 eV, 179% of their mean size (0.21 eV without RPBE)", "signs": "differ, but only by RPBE's"}, "formation_energy_eV": {"reaction": "Al(solid) + 12 CH4(g) + 2 NH3(g) → Al(iPr-amd)(C2H5)2* + 13.5 H2(g)", "rev-vdW-DF2": 7.28, "r²SCAN+rVV10": 8.41, "optB88-vdW": 6.71, "RPBE": 10.99, "range": "4.28 eV, 51% of their mean size (1.70 eV without RPBE)", "signs": "agree"}, "desorption": {"about": "Whole, by detailed balance with an ideal gas, assuming that every collision sticks with no barrier, on 15 sites a nm². It may react sooner. The adsorbate's atoms vibrate harmonically on a rigid slab, with imaginary modes and those under 50 cm⁻¹ raised to that, which understates the entropy of what is loosely bound.", "°C": [200, 300, 400], "rev-vdW-DF2_zero_point_change_on_adsorbing_eV": -0.0, "free_energy_of_adsorption_at_10_Pa_eV": {"rev-vdW-DF2": [0.53, 0.82, 1.12], "r²SCAN+rVV10": [0.47, 0.77, 1.06], "optB88-vdW": [0.31, 0.61, 0.91]}, "log10_rate_constant_per_s": {"rev-vdW-DF2": [9.3, 10.9, 12.0], "r²SCAN+rVV10": [8.7, 10.4, 11.6], "optB88-vdW": [7.1, 9.1, 10.4], "range": [2.2, 1.8, 1.6]}, "unbound_at_this_structure_or_too_weakly_bound_for_a_rate_in": ["RPBE"]}, "in_rev-vdW-DF2": {"bonded": "no bond to the slab", "bonds_to_the_slab_Å": "none, and the nearest contact is 2.37 Å", "own_bonds_Å": {"Al1–C2": 2.0, "C2–C5": 1.53, "Al1–C9": 1.98, "C9–C12": 1.54, "Al1–C20": 2.37, "C16–C20": 1.5, "Al1–N21": 1.94, "C20–N21": 1.34, "N21–C22": 1.46, "C22–C24": 1.53, "C22–C28": 1.53, "Al1–N32": 1.95, "C20–N32": 1.34, "N32–C33": 1.46, "C33–C35": 1.53, "C33–C39": 1.53}, "bader_charge_e": -0.1, "bader_charges_e": {"Al1": 2.34, "C2": -0.64, "C5": 0.02, "C9": -0.64, "C12": 0.04, "C16": -0.0, "C20": 0.96, "N21": -1.34, "C22": 0.39, "C24": 0.02, "C28": 0.01, "N32": -1.34, "C33": 0.39, "C35": 0.02, "C39": 0.02}, "work_function_eV": {"clean": 4.87, "with_it": 4.65}, "largest_move_of_a_slab_atom_Å": 0.05, "wavenumbers_cm-1": "13 20 30 35 39 52 57 61 65 72 82 91 99 112 121 129 153 167 169 204 207 222 229 230 251 267 280 283 302 317 371 378 389 422 446 480 549 554 578 588 610 633 661 822 824 868 881 894 899 900 903 923 927 932 934 987 993 1004 1010 1061 1096 1106 1113 1136 1148 1158 1175 1195 1216 1245 1296 1299 1311 1320 1340 1343 1345 1359 1360 1362 1366 1372 1399 1403 1423 1428 1430 1431 1432 1435 1443 1444 1444 1447 1453 1455 1455 1469 1484 2772 2815 2836 2868 2898 2912 2919 2920 2925 2927 2937 2939 2940 2946 2968 2983 2983 2985 2986 2999 3000 3004 3006 3009 3017 3019 3022", "structure_Å": "Al1 0.00 0.00 4.46; C2 -1.26 -0.71 3.09; H3 -1.06 -0.04 2.22; H4 -0.95 -1.73 2.80; C5 -2.74 -0.67 3.46; H6 -3.41 -0.98 2.64; H7 -2.95 -1.33 4.32; H8 -3.06 0.35 3.75; C9 -0.37 -0.36 6.37; H10 -1.39 0.00 6.61; H11 -0.42 -1.46 6.52; C12 0.64 0.25 7.35; H13 0.68 1.35 7.24; H14 0.39 0.04 8.40; H15 1.66 -0.12 7.17; C16 3.04 2.17 3.48; H17 2.75 3.06 2.91; H18 3.54 2.51 4.40; H19 3.78 1.60 2.90; C20 1.86 1.32 3.82; N21 1.87 -0.01 3.95; C22 3.04 -0.87 3.77; H23 3.53 -0.60 2.81; C24 4.06 -0.73 4.90; H25 4.93 -1.39 4.71; H26 4.43 0.30 5.00; H27 3.61 -1.03 5.86; C28 2.55 -2.31 3.65; H29 2.06 -2.62 4.58; H30 1.82 -2.41 2.83; H31 3.38 -3.00 3.45; N32 0.63 1.80 4.07; C33 0.22 3.19 3.93; H34 0.65 3.60 2.99; C35 0.68 4.05 5.11; H36 0.36 5.10 4.96; H37 1.78 4.04 5.21; H38 0.25 3.68 6.04; C39 -1.30 3.23 3.79; H40 -1.78 2.83 4.70; H41 -1.63 2.61 2.93; H42 -1.66 4.25 3.64"}, "run_times": ["a search for a fragment's poses with the learned potential PET-MAD (154 atoms): 1,363 s on 16 vCPUs (AMD EPYC).", "relaxations with a learned potential, and not DFT (154 atoms): 29 s on one shared H100.", "rev-vdW-DF2 relaxation of a slab, 5 runs (112 to 154 atoms): 39 to 758 s each on 16 vCPUs (AMD EPYC, Intel Xeon).", "rev-vdW-DF2 single point on a slab, with a search for lower electronic states, 3 runs (112 to 154 atoms): 33 to 1,703 s each on 16 vCPUs (AMD EPYC, Intel Xeon).", "r²SCAN+rVV10 single point on a slab, with a search for lower electronic states, 2 runs (112 to 154 atoms): 213 to 449 s each on 16 vCPUs (AMD EPYC, Intel Xeon).", "optB88-vdW single point on a slab, with a search for lower electronic states, 2 runs (112 to 154 atoms): 73 to 147 s each on 16 vCPUs (AMD EPYC, Intel Xeon).", "RPBE single point on a slab, with a search for lower electronic states, 2 runs (112 to 154 atoms): 48 to 224 s each on 16 vCPUs (AMD EPYC, Intel Xeon).", "rev-vdW-DF2 force constants of an adsorbate by finite differences in the DFT code, 7 runs (154 atoms): 1,053 to 3,769 s each on 16 vCPUs (AMD EPYC, Intel Xeon)."]}